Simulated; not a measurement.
{"formula": "ZnMn3O7", "space_group": "R-3", "property": "surface energy and band edges", "of": {"face": "(0 0 0 1)", "termination": "Zn, with 7 O at 0.82 Å beneath it as cut"}, "method": {"name": "r²SCAN+U (U = 1.7 eV on Mn) on a slab, with HSE06 for the band edges that are marked so", "program": "dft", "known_error": "Magnets with a gap are untested, and on ten faces of other crystals ionisation energies were on average 0.8 eV too low in r²SCAN and 0.4 eV off in HSE06, and up to 1.7 and 1.1 too low. No slab in those tests had a U."}, "notes": ["The slab was started in the crystal's magnetic order, and no other was tried at the face.", "The moments are sizes, for each element's outermost atoms, however deep those lie. Each is within a sphere whose radius is about 0.4 of its atom's shortest bond, so a change in that bond at the face changes the value by that alone.", "The cut breaks 4.0 Zn–O (1.96 Å) bonds per nm², for the two new faces together.", "With a U, the d or f electrons at a face may have several states, and no other was sought.", "The slab is bare and stoichiometric. A learned potential (PET-OMat) chose its cut and starting positions, from which r²SCAN+U relaxed it, with its middle held. A reconstruction may have been missed.", "The remaining notes are on the crystal's structure and ground state.", "In our tests on oxides, the gap in r²SCAN with a U missed measured ones by 0.5 eV on average, and was about as often too wide as too narrow.", "r²SCAN+U can choose the wrong magnetic order, or give one to a crystal that really has none."], "structure": {"cell": {"a": 7.561, "c": 14.253}, "sites": [["Zn", "6c", 0, 0, 0.1269], ["Mn", "18f", 0.0496, 0.2445, 0.6654], ["O", "6c", 0, 0, 0.2641], ["O", "18f", 0.0445, 0.2378, 0.4002], ["O", "18f", 0.0532, 0.2585, 0.9276]], "relaxed_in": "r²SCAN+U (U = 1.7 eV on Mn)", "starting_structure": "a calculated one from the Materials Project", "slab": {"atoms": 110, "thickness_A": 23.8, "surface_cell": {"a": 7.56, "b": 7.56, "gamma": 120.0}}}, "values": {"surface_energy_J_per_m2": 0.37, "ionisation_energy_eV": 7.53, "electron_affinity_eV": 5.46, "ionisation_energy_hse06_eV": 8.46, "electron_affinity_hse06_eV": 5.09, "gap_at_face_eV": 2.06, "tensile_surface_stress_averaged_over_directions_N_per_m": -0.7, "outer_atoms_move_out_from_slab_middle_A": {"Zn": -0.46}, "moment_within_spheres_of_topmost_atoms_μB": {"Mn": 2.65}, "their_moment_within_spheres_in_the_crystal_μB": {"Mn": 2.62}}, "ground_state": {"method": "r²SCAN+U", "program": "dft", "energy_above_hull_meV_per_atom": 20, "magnetic_order": "ferromagnetic"}, "run_times": {"this_property": ["The learned potential PET-OMat, first guess at the structure, which DFT may not use (22 atoms): 11 s on 4 vCPUs (AMD EPYC).", "The learned potential PET-OMat, screening and relaxations of candidate slabs, 4 runs: from 1.9 min (at most 96 atoms, 1 face) to 6.7 min (at most 200 atoms, 7 faces) on 16 vCPUs, summing to 16 min.", "r²SCAN+U relaxation in a fixed cell, 10 runs (spin-polarised, cell with vacuum): from 35 s (66 atoms, 9 k-points, 5 steps) to 4.0 min (88 atoms, 6 k-points, 11 steps) on 16 vCPUs, summing to 25 min.", "r²SCAN+U single point, 17 runs (spin-polarised): from 17 s (66 atoms, 4 k-points, cell with vacuum) to 3.5 min (132 atoms, 12 k-points, cell with vacuum) on 16 vCPUs, summing to 23 min.", "r²SCAN+U single point, 2 runs (22 atoms, spin-polarised): 13 s (54 k-points) and 26 s (60 k-points) on 4 vCPUs (AMD EPYC).", "r²SCAN+U single point with band energies, 5 runs (spin-polarised, cell with vacuum): from 95 s (110 atoms, 9 k-points, bands at 8 k-points) to 5.7 min (132 atoms, 12 k-points, bands at 17 k-points) on 16 vCPUs (AMD EPYC), summing to 21 min.", "r²SCAN+U single point with band energies (22 atoms, 50 k-points, bands at 1 k-point, spin-polarised): 14 s on 4 vCPUs (AMD EPYC).", "HSE06 single point with band energies (22 atoms, 50 k-points, bands at 3 k-points, spin-polarised): 51 s on 16 vCPUs (AMD EPYC).", "HSE06 single point, 5 runs (spin-polarised, cell with vacuum): from 2.1 min (66 atoms, 4 k-points) to 17 min (88 atoms, 6 k-points) on 16 vCPUs (AMD EPYC), summing to 33 min.", "Together these used 32 vCPU-hours.", "These runs were for 5 cuts of its faces together."]}}